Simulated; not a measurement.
{"formula": "VRu2Zn", "space_group": "Fm-3m", "property": "magnetic ground state among collinear orders", "method": {"name": "r²SCAN", "program": "dft", "known_error": "On metals of V to Ni other than oxides and halides in our tests, it told rightly whether a magnet has a net moment or is an antiferromagnet in 82 of 96, made strong magnets' net moments 14% too large on average, and gave moments to 13 of 22 that have no magnetic order. Its competing phases and elements may have used any of our builds. Put on one zero, their energies agreed within 0.13 meV per atom in nine of ten, but about one magnetic run in fifty ended in another state."}, "notes": ["This is the lowest state found from seven collinear starts."], "values": {"magnetic_order": "none", "kind_of_order_is_decided_in_this_method": true, "net_moment_μB_per_formula_unit": 0.0}, "structure": {"cell": {"a": 5.962}, "sites": [["V", "4a", 0, 0, 0], ["Ru", "8c", 0.25, 0.25, 0.25], ["Zn", "4b", 0.5, 0.5, 0.5]], "relaxed_in": "r²SCAN", "starting_structure": "a calculated one from the Alexandria database"}, "ground_state": {"method": "r²SCAN", "program": "dft", "energy_above_hull_meV_per_atom": 20}}